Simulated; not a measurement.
{"formula": "Sm2RuGe2", "space_group": "C2/m", "property": "Bader charges", "method": {"name": "r²SCAN, with Bader's analysis of the density", "program": "our DFT code", "known_error": "In our tests on ten compounds of lanthanides with 4f in the core, our DFT code's charge on the lanthanide was 0.03 to 0.08 e higher than VASP's, and no other element's differed by more."}, "notes": ["Sites are numbered by element in the order of the structure's list, and are given only where an element's atoms differ by 0.05 e or more.", "A Bader charge is not an oxidation state: in a salt it's usually smaller, and in an alloy it also counts how the atoms share the space.", "Our own script averages the atoms' charges, and gives any maximum of the density on a bond between two like atoms of a non-metal or metalloid to those atoms.", "Electrons between the atoms, as in an electride, count as an atom's unless the density has a maximum there.", "The remaining notes are on the crystal's structure and ground state.", "Sm is calculated as trivalent, with its 4f electrons held in the core, so their moment and levels are left out. Its PAW file is pslibrary's, regenerated with an added f projector that was set by agreement with VASP."], "caution": "The crystal's structure or ground state is in some doubt; see the notes after the results.", "structure": {"cell": {"a": 11.024, "b": 4.314, "c": 10.427, "beta": 119.22}, "sites": [["Sm", "4i", 0.0018, 0, 0.1735], ["Sm", "4i", 0.1849, 0, 0.6082], ["Ru", "4i", 0.2731, 0, 0.1241], ["Ge", "4i", 0.3473, 0, 0.933], ["Ge", "4i", 0.4948, 0, 0.6273]], "relaxed_in": "r²SCAN", "starting_structure": "a measured one from the Crystallography Open Database"}, "values": {"mean_charges_e": {"Sm": 1.41, "Ru": -0.91, "Ge": -0.95}, "charges_of_unlike_sites_e": {"Sm1": 1.44, "Sm2": 1.38, "Ge1": -0.55, "Ge2": -1.36}, "mean_basin_volumes_Å3": {"Sm": 20.2, "Ru": 21.5, "Ge": 23.2}}, "ground_state": {"method": "r²SCAN", "program": "our DFT code", "energy_above_hull_meV_per_atom": 16, "magnetic_order_without_4f_moments": "ferromagnetic", "kind_of_order_is_decided_in_this_method": false}, "notes_on_the_results": {"notes": ["The remaining notes are on the crystal's structure and ground state.", "The magnetic order is undecided, since the lowest states are too close to rank with confidence. DFT often gives a metal weak moments, outside its 4f shells, that the real one lacks, so this one's may not be real."]}, "run_times": {"this_property": ["Our DFT code, r²SCAN single point with Bader charges, 2 runs (10 atoms, 480 k-points, spin-polarised): 66 to 80 s each on 16 vCPUs (AMD EPYC)."]}}